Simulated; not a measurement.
{"formula": "YTiSi2O7", "space_group": "C2", "property": "Bader charges", "method": {"name": "r²SCAN+U (U = 1.4 eV on Ti), with Bader's analysis of the density", "program": "our DFT code", "known_error": "In our tests on over 100 crystals, our DFT code's and VASP's mean charges of an element differed by 0.01 e in the median, and by about 0.3 e at most, in perchlorates, where our DFT code's match a calculation with all the electrons."}, "notes": ["Sites are numbered by element in the order of the structure's list, and are given only where an element's atoms differ by 0.05 e or more.", "A Bader charge is not an oxidation state: in a salt it's usually smaller, and in an alloy it also counts how the atoms share the space.", "Our own script averages the atoms' charges, and gives any maximum of the density on a bond between two like atoms of a non-metal or metalloid to those atoms.", "The remaining notes are on the crystal's structure and ground state.", "r²SCAN+U can choose the wrong magnetic order, or give one to a crystal that really has none.", "A U can give moments to a compound with one d electron that really has none, as it does the metal SrVO₃, and VO₂, whose ions really pair."], "caution": "The crystal's structure or ground state is in some doubt; see the notes after the results.", "values": {"mean_charges_e": {"Y": 2.31, "Ti": 2.13, "Si": 3.33, "O": -1.58}, "charges_of_unlike_sites_e": {"O1": -1.7, "O2": -1.57, "O3": -1.58, "O4": -1.54}, "mean_basin_volumes_Å3": {"Y": 12.7, "Ti": 8.7, "Si": 2.8, "O": 14.8}}, "structure": {"cell": {"a": 6.653, "b": 8.604, "c": 4.641, "beta": 100.57}, "sites": [["Y", "2a", 0, 0, 0], ["Ti", "2a", 0, 0.614, 0], ["Si", "4c", 0.2206, 0.293, 0.4142], ["O", "2b", 0, 0.2433, 0.5], ["O", "4c", 0.1187, 0.8003, 0.2797], ["O", "4c", 0.2104, 0.453, 0.228], ["O", "4c", 0.2354, 0.6463, 0.791]], "relaxed_in": "r²SCAN+U (U = 1.4 eV on Ti)", "starting_structure": "a calculated one from the Alexandria database"}, "ground_state": {"method": "r²SCAN+U", "program": "our DFT code", "energy_above_hull_meV_per_atom": 0, "magnetic_order": "ferromagnetic", "kind_of_order_is_decided_in_this_method": false}, "notes_on_the_results": {"notes": ["The remaining notes are on the crystal's structure and ground state.", "The magnetic order is undecided, since the lowest states are too close to rank with confidence.", "The gap depends on the order: in r²SCAN+U and on the same k-points, another state, with opposed spins and no net moment, has a gap that is 0.08 eV wider."]}, "run_times": {"this_property": ["Our DFT code, r²SCAN+U single point with Bader charges (11 atoms, 360 k-points, spin-polarised): 34 s on 16 vCPUs (AMD EPYC)."]}}